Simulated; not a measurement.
{"material": "amorphous SiO₂/largely crystalline HfO₂ with an oxide layer of 75% Ti and 25% Mo", "family": "dipole layers between amorphous silica and largely crystalline hafnia", "design": {"dopant": "Ti", "codopant": "Mo", "share": 25}, "added_cations_1e14_per_cm2": {"Mo": 1.81, "Ti": 5.44}, "method": "Learned potentials made this structure. NEP89 quenched the two films, and PET-MAD relaxed them, and then, with every mass set to 25 u, melted the middle of the stack at 5000 K, held it at 3200 K for 4.5 ps, cooled it to 1400 K in 9 ps and then to 100 K, and relaxed it. r²SCAN at 500 eV (PAW, Γ point, dipole correction) then relaxed it for up to 12 steps, towards 0.12 eV/Å. Atoms tagged 0 stayed where the potentials put them, and those tagged 2 moved as one body. The undoped stacks' and crystalline oxides' values were calculated beforehand in the DFT code, with the same PAW files. A threshold shift is the vacuum step of a blank, which is the same stack with a layer of HfO₂, less this stack's.", "check_against_measurements": "This method missed its check: for six elements, differences between mean shifts were 0.32 V off, where 0.25 was allowed and predicting no change gives 0.44. That supports a large change's direction, and not its size. The other quantities are unchecked. No measured shift was compared for Mo. Measured with Ti alone, in other stacks: about +0.25 V for 1 nm of its oxide (Maeng et al., Applied Physics Letters 96, 082905, 2010).", "limits": "There is no silicon channel, gate metal or fixed charge, and the layer was put at the interface by hand. The potentials have no explicit long-range electrostatics. PET-MAD's energies favour large dipoles more than r²SCAN's do, so it probably exaggerates differences between layers. The slab's free faces can set its gap. The melt's height is fixed by an assumed volume for each oxide, which the added thickness mostly repeats.", "note": "This is one small glass. Its step scatters from glass to glass by 0.6 to 1.2 V, depending on the layer, so only the mean of many is a prediction. A state's shares are as the DFT code divides it among the atoms, and another division would give other shares.", "zero_of_the_shifts": "The blank only adds HfO₂ to HfO₂, which should shift nothing, yet its vacuum step lies 0.26 ± 0.05 V from that of the stack with no layer, for an unknown cause. So the zero of these shifts is unsure by about that much, and those from the blank were mostly more negative than the measured ones. This layer's mean shift is negative from the blank and positive from the stack with no layer, so the calculation doesn't show which way it moves a threshold.", "threshold_shift_of_all_cells_V": {"mean": -0.128, "standard_error": 0.061, "cells": 125, "mean_from_the_stack_with_no_layer": 0.131}, "r2SCAN": {"vacuum_step_hafnia_less_silica_eV": -0.507, "slab_gap_eV": 2.166, "highest_filled_state_shares": {"O": 0.94, "Si": 0.0, "Hf": 0.05, "Ti": 0.0, "Mo": 0.0}, "lowest_empty_state_shares": {"O": 0.33, "Si": 0.0, "Hf": 0.02, "Ti": 0.17, "Mo": 0.48}, "threshold_shift_V": -0.769, "largest_force_left_eV_per_angstrom": 0.084, "dopants": {"Mo": {"effective_coordination_number": 4.3, "oxygen_bond_angstrom": 1.81, "share_of_its_oxygens_on_Si": 0.0, "share_of_its_oxygens_on_Hf": 0.62}, "Ti": {"effective_coordination_number": 4.55, "oxygen_bond_angstrom": 1.878, "share_of_its_oxygens_on_Si": 0.36, "share_of_its_oxygens_on_Hf": 0.45}}, "Si_O_Si_bridges": 43, "oxygens_on_one_Si": 10, "O_O_bonds": 0}, "structure_from_the_learned_potentials": {"cell_angstrom": [10.5, 10.5, 29.0], "elements": "O O O O O O Si O Si Si Si O O O O O Si Si Si O O O O O O Si Si Si O O O Si O O O O Si O O O O Si O O O O Si Si O O Si Si O O Si O O O O O Si Si Si Si O O O Si O O O Si O O Hf O O Hf Hf Hf O O O Hf O O O O Hf O O O Hf O O Hf O O O O Hf O Hf O O Hf O O O O O O Hf Hf Hf O Hf Hf O O O Hf Hf O Hf O O O Hf O Hf O O O O O O O O Hf Hf O O Hf O O Ti Mo O O Mo O Ti O O O O O O Ti O Ti O O O O O O Ti Ti", "tags": "01000110010010111010110110011101111010000110111101110000110000011010101022221112112112212212212122211122122221112211111112221112121121212122221111111111111111111111111111", "positions_angstrom": [[2.609, 7.785, 8.06], [0.232, 0.704, 16.893], [5.663, 5.964, 8.277], [4.306, 8.141, 6.112], [8.296, 1.01, 5.948], [5.855, 7.889, 11.245], [9.291, 10.061, 11.804], [8.242, 5.737, 7.272], [5.286, 4.387, 8.211], [9.504, 4.15, 11.972], [10.488, 8.053, 6.226], [6.395, 3.799, 7.201], [3.867, 2.601, 11.665], [2.153, 3.563, 5.492], [5.304, 3.702, 9.677], [1.353, 9.89, 9.095], [2.0, 6.156, 10.877], [8.825, 5.439, 5.785], [1.299, 8.289, 8.823], [3.838, 4.085, 7.549], [4.665, 1.079, 9.747], [1.159, 6.205, 12.275], [0.274, 1.742, 5.782], [8.923, 5.699, 12.322], [8.164, 7.541, 13.883], [6.728, 1.001, 6.278], [0.624, 3.317, 6.026], [1.23, 10.428, 13.519], [7.696, 7.158, 9.519], [9.945, 0.353, 10.584], [6.477, 1.127, 7.906], [5.768, 0.183, 9.005], [7.216, 5.15, 17.49], [6.876, 9.83, 9.846], [6.393, 1.894, 11.315], [6.797, 8.0, 7.296], [0.742, 3.692, 9.287], [1.538, 8.068, 5.708], [9.853, 0.628, 7.976], [2.889, 5.972, 6.036], [6.051, 10.086, 5.855], [4.804, 6.986, 12.132], [1.077, 2.09, 9.471], [4.785, 4.361, 5.132], [6.304, 6.515, 15.306], [1.797, 4.836, 9.87], [3.485, 1.625, 12.903], [0.34, 0.649, 9.265], [9.567, 6.902, 5.488], [10.001, 3.963, 10.401], [7.353, 1.895, 12.603], [7.19, 8.364, 10.491], [9.976, 4.324, 5.456], [4.895, 9.647, 8.176], [7.15, 6.618, 8.089], [6.222, 2.207, 5.295], [4.211, 7.948, 13.286], [1.29, 7.469, 10.197], [7.487, 4.775, 5.023], [0.604, 3.731, 7.58], [3.409, 4.463, 6.015], [5.507, 8.925, 6.858], [6.265, 3.812, 5.581], [5.049, 2.397, 10.597], [2.047, 0.934, 12.532], [0.049, 7.833, 7.877], [8.31, 0.561, 12.573], [2.859, 7.511, 6.476], [8.542, 8.663, 11.411], [9.984, 9.557, 5.877], [6.542, 1.907, 13.981], [9.77, 0.587, 6.369], [8.827, 3.586, 21.963], [1.834, 8.837, 21.97], [7.077, 10.25, 22.449], [3.577, 1.191, 23.977], [2.107, 10.046, 18.267], [3.73, 0.721, 18.19], [1.652, 3.656, 19.898], [5.329, 2.338, 23.551], [4.456, 0.305, 13.184], [4.722, 4.704, 18.112], [3.582, 8.882, 23.929], [0.359, 0.796, 18.832], [9.116, 6.69, 19.171], [1.83, 6.115, 22.161], [7.08, 6.441, 23.973], [8.091, 4.673, 14.847], [7.079, 5.0, 22.447], [1.83, 3.587, 21.966], [4.215, 0.437, 16.024], [5.332, 3.584, 21.964], [3.578, 10.25, 22.452], [9.786, 4.837, 17.311], [8.829, 8.835, 21.967], [8.937, 4.486, 19.308], [0.08, 6.441, 23.975], [5.328, 0.863, 22.163], [7.079, 1.192, 23.973], [0.169, 9.834, 20.284], [9.978, 6.857, 17.39], [0.138, 4.933, 20.354], [8.828, 2.338, 23.548], [3.58, 3.633, 23.923], [3.619, 7.511, 19.774], [1.831, 7.586, 23.553], [1.829, 0.865, 22.162], [0.078, 1.193, 23.976], [3.581, 6.439, 23.973], [10.282, 2.672, 19.35], [2.011, 4.734, 18.146], [3.531, 4.446, 20.382], [0.079, 10.252, 22.451], [3.579, 5.0, 22.447], [10.135, 4.32, 15.146], [6.752, 1.502, 16.637], [5.352, 3.819, 19.837], [10.154, 7.115, 13.163], [7.102, 4.724, 20.29], [7.741, 2.879, 18.459], [5.804, 9.1, 15.156], [5.33, 7.587, 23.549], [1.829, 2.338, 23.551], [0.078, 8.883, 23.926], [5.239, 8.647, 19.818], [3.65, 10.087, 20.278], [7.052, 10.19, 20.354], [8.829, 0.862, 22.161], [2.038, 8.654, 19.752], [5.327, 8.835, 21.964], [8.578, 8.676, 19.865], [6.942, 7.684, 20.004], [5.33, 6.112, 22.158], [3.633, 2.592, 17.01], [7.077, 8.884, 23.923], [10.418, 6.408, 14.999], [7.079, 3.634, 23.925], [2.214, 9.51, 14.372], [0.076, 3.634, 23.922], [0.079, 5.002, 22.448], [8.83, 7.587, 23.552], [8.83, 6.114, 22.161], [8.793, 10.376, 18.561], [7.0, 0.88, 18.618], [8.487, 9.984, 15.206], [8.38, 7.929, 16.882], [7.247, 5.883, 13.798], [5.662, 5.878, 16.951], [2.208, 1.872, 19.182], [0.063, 9.385, 12.736], [2.948, 4.216, 16.75], [3.586, 6.378, 11.197], [7.428, 3.292, 16.57], [5.472, 7.349, 17.789], [0.217, 0.943, 14.235], [5.243, 1.942, 19.237], [0.004, 3.896, 13.225], [8.234, 3.213, 12.283], [5.439, 10.039, 18.285], [4.178, 9.47, 14.376], [1.58, 3.924, 15.647], [7.489, 8.513, 15.401], [3.719, 2.494, 14.242], [9.078, 2.638, 15.771], [3.837, 5.59, 16.004], [0.934, 7.692, 18.354], [5.758, 5.782, 12.724], [5.784, 3.676, 15.876], [5.166, 1.916, 15.31], [9.577, 0.864, 15.606]]}, "structure_after_r2SCAN": {"cell_angstrom": [10.5, 10.5, 29.0], "elements": "O O O O O O Si O Si Si Si O O O O O Si Si Si O O O O O O Si Si Si O O O Si O O O O Si O O O O Si O O O O Si Si O O Si Si O O Si O O O O O Si Si Si Si O O O Si O O O Si O O Hf O O Hf Hf Hf O O O Hf O O O O Hf O O O Hf O O Hf O O O O Hf O Hf O O Hf O O O O O O Hf Hf Hf O Hf Hf O O O Hf Hf O Hf O O O Hf O Hf O O O O O O O O Hf Hf O O Hf O O Ti Mo O O Mo O Ti O O O O O O Ti O Ti O O O O O O Ti Ti", "tags": "01000110010010111010110110011101111010000110111101110000110000011010101022221112112112212212212122211122122221112211111112221112121121212122221111111111111111111111111111", "positions_angstrom": [[2.609, 7.785, 8.06], [0.228, 0.596, 16.656], [5.663, 5.964, 8.277], [4.306, 8.141, 6.112], [8.296, 1.01, 5.948], [5.813, 7.863, 11.206], [9.259, 10.022, 11.756], [8.242, 5.737, 7.272], [5.286, 4.387, 8.211], [9.47, 4.071, 11.862], [10.488, 8.053, 6.226], [6.395, 3.799, 7.201], [3.841, 2.551, 11.605], [2.153, 3.563, 5.492], [5.3, 3.712, 9.672], [1.347, 9.861, 9.108], [1.994, 6.095, 10.839], [8.825, 5.439, 5.785], [1.296, 8.265, 8.831], [3.838, 4.085, 7.549], [4.592, 1.098, 9.648], [1.172, 6.108, 12.238], [0.274, 1.742, 5.782], [8.934, 5.628, 12.189], [8.155, 7.404, 13.736], [6.728, 1.001, 6.278], [0.624, 3.317, 6.026], [1.22, 10.32, 13.368], [7.688, 7.152, 9.512], [9.92, 0.337, 10.556], [6.477, 1.127, 7.906], [5.749, 0.194, 9.0], [7.16, 5.0, 17.247], [6.84, 9.825, 9.844], [6.368, 1.805, 11.177], [6.797, 8.0, 7.296], [0.74, 3.645, 9.257], [1.538, 8.068, 5.708], [9.853, 0.628, 7.976], [2.889, 5.972, 6.036], [6.051, 10.086, 5.855], [4.784, 6.897, 12.053], [1.102, 2.052, 9.445], [4.785, 4.361, 5.132], [6.293, 6.425, 15.106], [1.782, 4.783, 9.842], [3.438, 1.497, 12.768], [0.342, 0.626, 9.261], [9.567, 6.902, 5.488], [9.958, 3.894, 10.296], [7.304, 1.846, 12.483], [7.146, 8.352, 10.469], [9.976, 4.324, 5.456], [4.895, 9.647, 8.176], [7.15, 6.618, 8.089], [6.222, 2.207, 5.295], [4.171, 7.803, 13.232], [1.267, 7.417, 10.186], [7.487, 4.775, 5.023], [0.604, 3.731, 7.58], [3.409, 4.463, 6.015], [5.507, 8.925, 6.858], [6.265, 3.812, 5.581], [5.014, 2.378, 10.532], [2.04, 0.767, 12.326], [0.049, 7.833, 7.877], [8.284, 0.536, 12.513], [2.859, 7.511, 6.476], [8.494, 8.641, 11.375], [9.984, 9.557, 5.877], [6.448, 1.865, 13.825], [9.77, 0.587, 6.369], [8.751, 3.4, 21.726], [1.758, 8.651, 21.733], [7.002, 10.065, 22.212], [3.502, 1.005, 23.74], [2.024, 9.874, 18.044], [3.643, 0.547, 18.016], [1.58, 3.487, 19.67], [5.253, 2.152, 23.314], [4.43, 0.193, 13.054], [4.669, 4.554, 17.879], [3.507, 8.696, 23.692], [0.274, 0.627, 18.604], [9.053, 6.505, 18.954], [1.755, 5.929, 21.924], [7.004, 6.256, 23.736], [8.06, 4.55, 14.696], [7.003, 4.814, 22.21], [1.754, 3.401, 21.729], [4.124, 0.262, 15.83], [5.256, 3.398, 21.727], [3.503, 10.064, 22.215], [9.765, 4.648, 17.12], [8.753, 8.649, 21.73], [8.866, 4.305, 19.108], [0.005, 6.255, 23.738], [5.252, 0.677, 21.926], [7.004, 1.006, 23.736], [0.088, 9.65, 20.045], [9.925, 6.681, 17.188], [0.076, 4.757, 20.121], [8.752, 2.152, 23.311], [3.505, 3.447, 23.686], [3.559, 7.352, 19.526], [1.756, 7.4, 23.316], [1.754, 0.679, 21.925], [0.003, 1.007, 23.738], [3.505, 6.254, 23.736], [10.2, 2.496, 19.125], [1.998, 4.552, 17.916], [3.455, 4.271, 20.141], [0.004, 10.066, 22.214], [3.504, 4.814, 22.21], [10.124, 4.153, 15.024], [6.635, 1.357, 16.421], [5.278, 3.653, 19.615], [10.151, 7.03, 13.073], [7.03, 4.547, 20.056], [7.654, 2.722, 18.215], [5.808, 9.018, 15.004], [5.254, 7.401, 23.312], [1.754, 2.152, 23.314], [0.003, 8.697, 23.689], [5.18, 8.476, 19.589], [3.58, 9.922, 20.032], [6.988, 10.026, 20.114], [8.754, 0.676, 21.924], [1.968, 8.48, 19.525], [5.252, 8.649, 21.727], [8.509, 8.508, 19.621], [6.879, 7.519, 19.797], [5.254, 5.926, 21.921], [3.612, 2.414, 16.814], [7.001, 8.698, 23.686], [10.377, 6.258, 14.88], [7.004, 3.449, 23.688], [2.174, 9.394, 14.235], [0.001, 3.448, 23.685], [0.003, 4.816, 22.211], [8.754, 7.401, 23.315], [8.754, 5.928, 21.924], [8.73, 10.245, 18.313], [6.919, 0.717, 18.392], [8.542, 9.794, 14.985], [8.33, 7.8, 16.733], [7.248, 5.746, 13.622], [5.602, 5.746, 16.716], [2.121, 1.702, 18.961], [0.032, 9.292, 12.629], [2.97, 4.072, 16.542], [3.583, 6.319, 11.091], [7.344, 3.146, 16.346], [5.432, 7.207, 17.572], [0.222, 0.882, 14.038], [5.174, 1.783, 19.036], [-0.027, 3.764, 13.084], [8.159, 3.181, 12.156], [5.374, 9.883, 18.059], [4.151, 9.366, 14.275], [1.584, 3.796, 15.447], [7.468, 8.372, 15.242], [3.588, 2.343, 14.128], [9.003, 2.485, 15.572], [3.804, 5.498, 15.785], [0.881, 7.52, 18.116], [5.743, 5.665, 12.562], [5.694, 3.564, 15.665], [5.066, 1.777, 15.162], [9.554, 0.729, 15.39]]}, "run_times": ["melt and quench of 2 cells with the learned potential PET-MAD, 64 runs (170 atoms): 2,052 to 5,872 s each on 4 vCPUs (AMD EPYC, Intel Xeon).", "r²SCAN relaxation, 127 runs (170 atoms): 117 to 719 s each on 16 vCPUs (AMD EPYC, Intel Xeon).", "HSE06 single point, 4 runs (170 atoms): 478 to 1,026 s each on 16 vCPUs (AMD EPYC, Intel Xeon)."]}